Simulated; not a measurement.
{"molecule": "Ru(OAc)3", "what": "How tris(acetato)ruthenium ionises, takes up an electron and breaks into ions, in the gas", "formula": "C6H9O6Ru", "ligands": {"OAc": "acetato"}, "about": "Each species is calculated as one molecule in vacuum, in its lowest form found. Molecules are chosen to fill series, and some have never been made.", "series": ["The ions of M(OAc)3, in the gas", "The ions of RuX3, in the gas", "The ions of Ru(OAc)ₙ, in the gas", "Ions by the loss of OAc from M(OAc)3, in the gas", "Ions by the loss of X from RuX3, in the gas", "Ions by the loss of OAc from Ru(OAc)ₙ, in the gas"], "method": {"program": "PySCF 2.15.1, with density fitting. Our own code converges most of its orbitals, by direct minimisation, moves the atoms, and does some of its sums in a faster order.", "structures": "Relaxed in ωB97X-D3(BJ) and def2-TZVP (def2-SVP on C and H past 12 atoms), with core potentials beyond Kr, and with diffuse s and p functions for an anion. Differences of its forces gave the harmonic vibrations. Hirshfeld's charges and spins rest on spherical, spin-restricted Hartree–Fock atoms in their ground configurations, with fractional fillings.", "search": "A neutral's shapes, conformers and spins were searched with the learned potential OrbMol-v2, and then with DFT. Each ion was relaxed in its likely spins, first in def2-SVP, from the neutral's structure, from forms that the potential proposed and, with up to 8 atoms, from stretched and bent ones. It's the lowest form that any start reached, even if its bonds changed. Other isomers weren't searched for, and may lie lower.", "energies": "Differences of single points on those structures, with all electrons and scalar relativity (X2C), in x2c-TZVPPall with diffuse s, p and d functions (on H, x2c-TZVPall with a diffuse s). Each electronic state is the lowest found in ωB97X-D3(BJ), and the other methods start from it. Open shells are unrestricted, and so is a singlet where that was found to lower it. The main method is ωB97M-V, whose VV10 term is added after convergence, and B2GP-PLYP is a double hybrid. Each species has the spin that is lowest in ωB97M-V, unless all three other functionals put another lower. PBE0, and r²SCAN more so, tend to spread a hole or an extra electron too widely, which makes such ions too stable. An anion counts only if it holds its electron, in ωB97M-V and at its own structure, since the energy of one that doesn't depends on the basis.", "shared_terms": "Every method's value includes the same spin–orbit shift, from two-component X2C with Boettger's screening, in a split-valence basis, with 30% exact and 70% non-collinear Slater exchange, whose spin part is scaled where a transition metal's spin would otherwise change. In tests that scaling itself lowered a state by up to 0.14 eV (2% of an ionisation energy), and which states had it isn't recorded. The shift can also miss much of a degenerate level's lowering, which matters most in small radicals of heavy metals. Adiabatic values and thresholds are for 0 K, with the same unscaled zero-point energies. Vertical ones have none. An affinity is positive where the anion lies below the neutral.", "neutrals_whose_search_was_refined_in_PBE0-D3(BJ)_in_dft": ["Ru(OAc)3", "Ru(OAc)2", "OAc"]}, "checks_against_measurements": ["On 24 measured vertical ionisation energies of transition metals' compounds (d⁰ and d¹⁰ halides and oxides, metallocenes and two carbonyls), ωB97M-V is off by a mean of 0.22 eV (2.3%), which passes the limit of 5% that was set beforehand, as do its trends. It had no case like this one, so this counts as unchecked.", "On 23 measured adiabatic ionisation energies of transition metals' compounds (small oxides, carbonyls, Cp compounds and three monofluorides), ωB97M-V is off by a mean of 0.22 eV (2.9%), which passes the limit of 5% that was set beforehand, as do its trends. It had no case like this one, so this counts as unchecked.", "On 36 measured adiabatic electron affinities of transition metals' compounds (mostly oxides and carbonyls, with only two halides), ωB97M-V is off by a mean of 0.20 eV (9.8%), which passes the limit of 12% that was set beforehand, as do its trends. It had no case like this one, so this counts as unchecked.", "On 14 measured vertical detachment energies (two thirds of them of metal halides' closed-shell anions), ωB97M-V is off by a mean of 0.13 eV (2.7%), but that is too few to judge. It gave no value for 1 more. Its mean signed error is -2.0%, and its largest is 0.22 eV. Its differences between related molecules are 17% off, and 5 of the 5 that are clearly not zero have the right sign. The other methods' mean errors are PBE0-D3(BJ) 11.1% on 14, r²SCAN-D4 15.0% on 14, B2GP-PLYP-D3(BJ) 5.4% on 14, CCSD(T) 1.2% on 14.", "On 16 measured thresholds of dissociative ionisation (of halomethanes, three hydrides and three carbonyls), ωB97M-V is off by a mean of 0.25 eV (2.1%), which passes the limit of 3% that was set beforehand, as do its trends. It had no case like this one, so this counts as unchecked.", "Vertical affinities and the other thresholds have no check of their own."], "check_of_the_search": "120 of these molecules, of up to 25 atoms, were drawn at random and calculated again from other starts, with twice the search. Of 63 main-group ones, 59 kept their ionisation energies and adiabatic affinity within 0.05 eV (about 0.5% of an ionisation energy), and in 1 a value changed by over 0.2 eV or only one search found the ion. Of 57 with a transition metal, 54 kept their ionisation energies and adiabatic affinity within 0.05 eV (about 0.5% of an ionisation energy), and in none a value changed by over 0.2 eV or only one search found the ion.", "check_in_a_second_code": "Psi4 1.11 repeated ωB97M-V's single points for 56 small molecules drawn at random, from its own first guess and with no search for the electronic state. Of 99 adiabatic ionisation energies and affinities, 88 agree within 0.02 eV (about 0.2% of an ionisation energy, or 1% of an affinity), and 9 differ by over 0.1 eV. In 8 of those Psi4's total energies are the higher, as they would be if it stopped in a higher state. The median difference is 0.3 meV. ", "doubts": ["Some of these results are doubtful; see the notes after them."], "ionisation": {"vertical_ionisation_energy": {"eV": {"ωB97M-V": 8.57, "PBE0-D3(BJ)": 8.18, "r²SCAN-D4": 7.82, "B2GP-PLYP-D3(BJ)": 8.22}, "agreement": "They agree on its sign, and span 0.75 eV (9% of ωB97M-V's).", "of_which_eV": {"spin–orbit": -0.02}}, "adiabatic_ionisation_energy": {"eV": {"ωB97M-V": 8.25, "PBE0-D3(BJ)": 7.89, "r²SCAN-D4": 7.6, "B2GP-PLYP-D3(BJ)": 7.96}, "agreement": "They agree on its sign, and span 0.65 eV (8% of ωB97M-V's).", "of_which_eV": {"zero-point": -0.02, "spin–orbit": 0.01}}, "the_ion's_relaxation_from_the_neutral's_structure_in_ωB97M-V_eV": -0.32, "the_orbital_that_is_emptied_in_ωB97M-V": {"percent_on": {"Ru 4d": 87, "O 2p": 7, "C 2p": 5}, "rms_radius_Å": 1.3, "without_that_electron_it_is_a": "triplet"}}, "attachment": {"vertical_electron_affinity": {"eV": {"ωB97M-V": 1.57, "PBE0-D3(BJ)": 1.36, "r²SCAN-D4": 1.28, "B2GP-PLYP-D3(BJ)": 1.51}, "agreement": "They agree on its sign, and span 0.29 eV (18% of ωB97M-V's).", "of_which_eV": {"spin–orbit": -0.01}}, "adiabatic_electron_affinity": {"eV": {"ωB97M-V": 1.98, "PBE0-D3(BJ)": 1.64, "r²SCAN-D4": 1.52, "B2GP-PLYP-D3(BJ)": 1.8}, "agreement": "They agree on its sign, and span 0.46 eV (23% of ωB97M-V's).", "of_which_eV": {"zero-point": 0.06, "spin–orbit": 0.0}}, "anion's_vertical_detachment_energy": {"eV": {"ωB97M-V": 2.29, "PBE0-D3(BJ)": 1.97, "r²SCAN-D4": 1.78, "B2GP-PLYP-D3(BJ)": 2.13}, "agreement": "They agree on its sign, and span 0.51 eV (22% of ωB97M-V's).", "of_which_eV": {"spin–orbit": -0.01}}, "the_ion's_relaxation_from_the_neutral's_structure_in_ωB97M-V_eV": -0.34, "the_extra_electron's_orbital_in_the_relaxed_anion_in_ωB97M-V": {"percent_on": {"Ru 4d": 90, "O 2p": 7}, "rms_radius_Å": 1.2, "without_that_electron_it_is_a": "doublet"}}, "breaking": {"a_threshold_is": "The least energy that an electron has to bring, for two parts at rest in their lowest forms. An ion can appear later than that, since no barrier or rate of breaking is calculated, and attachment happens only at the molecule's resonances, which aren't calculated either. A negative threshold means that the step gives out energy. To break a bond into neutrals or an ion pair, an electron usually has to excite the molecule first, which can take several eV more than the energy given. Only the breaks that are listed were calculated, and another, such as one within a ligand or the loss of H2 or HX, may need less.", "breaks": [{"parts": [{"species": "Ru(OAc)2", "name": "bis(acetato)ruthenium", "spins": {"Ru(OAc)2": "triplet", "Ru(OAc)2⁺": "quartet", "Ru(OAc)2⁻": "doublet"}, "in_ωB97M-V_eV": {"adiabatic ionisation energy": 7.98, "adiabatic electron affinity": 1.15}}, {"species": "OAc", "name": "the neutral radical of the acetato ligand", "spins": {"OAc": "doublet", "OAc⁺": "singlet", "OAc⁻": "singlet"}, "in_ωB97M-V_eV": {"adiabatic ionisation energy, to OAc⁺ (rearranged)": 7.61, "adiabatic electron affinity": 3.23}, "notes": ["OAc⁺ has 1 stretched or broken C–C bond (2.47 Å) and 1 new C–O contact at a bonding distance (1.56 Å).", "In the search's def2-SVP, the lowest form with the neutral's bonds is a triplet 3.3 eV higher, which may not be a minimum."]}], "thresholds": [{"bond dissociation energy at 0 K": "Ru(OAc)3 → Ru(OAc)2 + OAc", "eV": {"ωB97M-V": 3.37, "PBE0-D3(BJ)": 3.15, "r²SCAN-D4": 3.28, "B2GP-PLYP-D3(BJ)": 3.28}, "agreement": "They agree on its sign, and span 0.22 eV (7% of ωB97M-V's).", "of_which_eV": {"zero-point": -0.16, "spin–orbit": -0.01}}, {"dissociative ionisation": "e⁻ + Ru(OAc)3 → Ru(OAc)2⁺ + OAc + 2 e⁻", "eV": {"ωB97M-V": 11.36, "PBE0-D3(BJ)": 10.91, "r²SCAN-D4": 10.89, "B2GP-PLYP-D3(BJ)": 11.13}, "agreement": "They agree on its sign, and span 0.47 eV (4% of ωB97M-V's).", "of_which_eV": {"zero-point": -0.18, "spin–orbit": 0.0}, "dissociation_energy_of_Ru(OAc)3⁺_into_these_in_ωB97M-V_eV": 3.11}, {"dissociative ionisation": "e⁻ + Ru(OAc)3 → Ru(OAc)2 + OAc⁺ (rearranged) + 2 e⁻", "eV": {"ωB97M-V": 10.98, "PBE0-D3(BJ)": 11.02, "r²SCAN-D4": 11.3, "B2GP-PLYP-D3(BJ)": 10.9}, "agreement": "They agree on its sign, and span 0.40 eV (4% of ωB97M-V's).", "of_which_eV": {"zero-point": -0.06, "spin–orbit": -0.01}, "dissociation_energy_of_Ru(OAc)3⁺_into_these_in_ωB97M-V_eV": 2.74}, {"dissociative attachment": "e⁻ + Ru(OAc)3 → Ru(OAc)2⁻ + OAc", "eV": {"ωB97M-V": 2.22, "PBE0-D3(BJ)": 2.19, "r²SCAN-D4": 2.28, "B2GP-PLYP-D3(BJ)": 2.09}, "agreement": "They agree on its sign, and span 0.19 eV (9% of ωB97M-V's).", "of_which_eV": {"zero-point": -0.2, "spin–orbit": -0.01}, "dissociation_energy_of_Ru(OAc)3⁻_into_these_in_ωB97M-V_eV": 4.2}, {"dissociative attachment": "e⁻ + Ru(OAc)3 → Ru(OAc)2 + OAc⁻", "eV": {"ωB97M-V": 0.14, "PBE0-D3(BJ)": 0.13, "r²SCAN-D4": 0.42, "B2GP-PLYP-D3(BJ)": 0.12}, "agreement": "They agree on its sign, and span 0.30 eV (214% of ωB97M-V's).", "of_which_eV": {"zero-point": -0.13, "spin–orbit": -0.01}, "dissociation_energy_of_Ru(OAc)3⁻_into_these_in_ωB97M-V_eV": 2.13}, {"ion pair": "e⁻ + Ru(OAc)3 → Ru(OAc)2⁺ + OAc⁻ + e⁻", "eV": {"ωB97M-V": 8.13, "PBE0-D3(BJ)": 7.9, "r²SCAN-D4": 8.02, "B2GP-PLYP-D3(BJ)": 7.97}, "agreement": "They agree on its sign, and span 0.23 eV (3% of ωB97M-V's).", "of_which_eV": {"zero-point": -0.15, "spin–orbit": 0.0}}]}], "notes": ["In ωB97M-V the lowest dissociative ionisation here is e⁻ + Ru(OAc)3 → Ru(OAc)2 + OAc⁺ (rearranged) + 2 e⁻, at 10.98 eV. Another is lower in PBE0-D3(BJ) and r²SCAN-D4.", "Of the thresholds given, the lowest whose ion keeps its own bonds is e⁻ + Ru(OAc)3 → Ru(OAc)2⁺ + OAc + 2 e⁻, at 11.36 eV.", "In ωB97M-V the lowest dissociative attachment here is e⁻ + Ru(OAc)3 → Ru(OAc)2 + OAc⁻, at 0.14 eV. It's the lowest in the other methods too."]}, "structures": [{"species": "Ru(OAc)3", "spin": "doublet", "⟨S²⟩_in_ωB97M-V": 0.75, "in_ωB97X-D3(BJ)": {"parts": [{"part": "Ru", "count": 1, "Hirshfeld_charge_e": 0.62, "Hirshfeld_spin": 0.91}, {"part": "OAc", "count": 3, "distances_Å": {"Ru–O": [2.064, 2.065]}, "Hirshfeld_charge_e": -0.21, "Hirshfeld_spin": 0.03}], "angles_degrees": {"O–Ru–O": [63, 85, 106, 166, 167]}, "zero_point_energy_eV": 4.279, "atoms_Å": "Ru 0.000 0.000 0.000; O 1.678 -0.766 -0.928; C 1.551 0.075 -1.876; C 2.478 0.093 -3.050; O 0.569 0.881 -1.778; H 2.095 -0.615 -3.803; H 3.481 -0.233 -2.746; H 2.507 1.096 -3.495; O 1.312 0.692 1.435; C 0.838 -0.132 2.283; C 1.321 -0.182 3.698; O -0.095 -0.890 1.860; H 2.367 0.145 3.754; H 0.705 0.507 4.298; H 1.202 -1.196 4.102; O -1.846 0.795 0.473; C -2.399 0.065 -0.413; C -3.866 0.135 -0.697; O -1.622 -0.707 -1.064; H -4.224 -0.829 -1.081; H -4.033 0.903 -1.470; H -4.414 0.426 0.208"}}, {"species": "Ru(OAc)3⁺", "spin": "triplet", "⟨S²⟩_in_ωB97M-V": 2.01, "spins_relaxed": ["singlet", "triplet", "quintet"], "electronic_energies_of_other_low_spins_over_this_one_eV": {"singlet": {"ωB97M-V": 0.35, "PBE0-D3(BJ)": 0.35, "r²SCAN-D4": 0.35, "B2GP-PLYP-D3(BJ)": 0.39, "note": "This is a mixture of spins (⟨S²⟩ is 0.96 in ωB97M-V), so the pure singlet's gap may differ much. It's probably about twice as large."}}, "starts_relaxed": {"by the learned potential": 60, "by DFT": 6}, "in_ωB97X-D3(BJ)": {"parts": [{"part": "Ru", "count": 1, "Hirshfeld_charge_e": 0.85, "Hirshfeld_spin": 1.62}, {"part": "OAc", "count": 1, "distances_Å": {"Ru–O": [1.991, 1.992]}, "Hirshfeld_charge_e": 0.06, "Hirshfeld_spin": 0.11}, {"part": "OAc", "count": 2, "distances_Å": {"Ru–O": [1.957, 2.058]}, "Hirshfeld_charge_e": 0.04, "Hirshfeld_spin": 0.14}], "angles_degrees": {"O–Ru–O": [65, 85, 94, 95, 99, 103, 104, 106, 159, 165, 166]}, "zero_point_energy_eV": 4.257, "atoms_Å": "Ru 0.000 0.000 0.000; O 1.502 -0.873 -0.973; C 1.528 0.088 -1.835; C 2.449 0.122 -2.989; O 0.645 0.998 -1.599; H 1.969 -0.435 -3.812; H 3.392 -0.381 -2.736; H 2.613 1.158 -3.314; O 1.120 0.677 1.455; C 0.670 -0.214 2.304; C 1.126 -0.252 3.710; O -0.177 -1.000 1.790; H 2.225 -0.311 3.731; H 0.833 0.691 4.198; H 0.680 -1.107 4.232; O -1.783 0.878 0.525; C -2.390 0.111 -0.277; C -3.853 0.094 -0.498; O -1.586 -0.704 -0.911; H -4.240 -0.894 -0.206; H -4.055 0.228 -1.572; H -4.336 0.884 0.090"}}, {"species": "Ru(OAc)3⁻", "spin": "singlet", "spins_relaxed": ["singlet", "triplet", "quintet"], "electronic_energies_of_other_low_spins_over_this_one_eV": {"triplet": {"ωB97M-V": 0.46, "PBE0-D3(BJ)": 0.2, "r²SCAN-D4": 0.29, "B2GP-PLYP-D3(BJ)": 0.26}}, "starts_relaxed": {"by the learned potential": 84, "by DFT": 7}, "in_ωB97X-D3(BJ)": {"parts": [{"part": "Ru", "count": 1, "Hirshfeld_charge_e": 0.37}, {"part": "OAc", "count": 3, "distances_Å": {"Ru–O": [2.159, 2.16]}, "Hirshfeld_charge_e": -0.46}], "angles_degrees": {"O–Ru–O": [61, 88, 106, 164]}, "zero_point_energy_eV": 4.223, "atoms_Å": "Ru 0.000 0.000 0.000; O 1.733 -0.790 -1.017; C 1.592 0.083 -1.922; C 2.524 0.096 -3.116; O 0.649 0.923 -1.841; H 2.113 -0.568 -3.893; H 3.517 -0.279 -2.830; H 2.600 1.111 -3.532; O 1.324 0.723 1.544; C 0.852 -0.136 2.344; C 1.328 -0.182 3.781; O -0.045 -0.936 1.945; H 2.359 0.193 3.855; H 0.677 0.466 4.390; H 1.260 -1.206 4.174; O -1.947 0.825 0.438; C -2.460 0.062 -0.432; C -3.944 0.133 -0.728; O -1.721 -0.742 -1.073; H -4.311 -0.842 -1.077; H -4.109 0.873 -1.529; H -4.497 0.459 0.164"}}], "notes_on_the_results": {"doubts": ["ωB97M-V lies 0.34 eV outside the other functionals' range for the vertical ionisation energy, so the main value is unsure. In smaller compounds of transition metals where it did so, CCSD(T) usually lay towards the others."]}, "run_times": ["ωB97X-D3(BJ) relaxations of a neutral species, with its vibrations, and its single points in four functionals and with spin–orbit coupling, and its ions at that structure, its Hartree–Fock orbitals and its dipole in small fields, in PySCF (22 atoms): 3,561 s on 16 vCPUs (AMD EPYC).", "search over the ions' shapes, conformers and spins, with the learned potential OrbMol-v2, 3 runs (7 to 22 atoms): 53 to 383 s each on 4 vCPUs (AMD EPYC).", "ωB97X-D3(BJ) relaxations of a cation, with its vibrations, and its single points in four functionals and with spin–orbit coupling, in PySCF (22 atoms): 4,599 s on 16 vCPUs (AMD EPYC).", "ωB97X-D3(BJ) relaxations of an anion, with its vibrations, and its single points in four functionals and with spin–orbit coupling, in PySCF (22 atoms): 6,007 s on 16 vCPUs (AMD EPYC).", "ωB97X-D3(BJ) relaxations of a neutral species, with its vibrations, and its single points in four functionals and with spin–orbit coupling, and its ions at that structure, its Hartree–Fock orbitals and its dipole in small fields, in PySCF (15 atoms): 2,613 s on 8 vCPUs (AMD EPYC).", "ωB97X-D3(BJ) relaxations of a cation, with its vibrations, and its single points in four functionals and with spin–orbit coupling, in PySCF (15 atoms): 1,755 s on 8 vCPUs (AMD EPYC).", "ωB97X-D3(BJ) relaxations of an anion, with its vibrations, and its single points in four functionals and with spin–orbit coupling, in PySCF (15 atoms): 3,609 s on 8 vCPUs (Intel Xeon).", "ωB97X-D3(BJ) relaxations of a neutral species, with its vibrations, and its single points in four functionals and with spin–orbit coupling, and its ions at that structure, its Hartree–Fock orbitals and its dipole in small fields, in PySCF (7 atoms): 346 s on 4 vCPUs (AMD EPYC).", "ωB97X-D3(BJ) relaxations of a cation, with its vibrations, and its single points in four functionals and with spin–orbit coupling, in PySCF (7 atoms): 206 s on 4 vCPUs (AMD EPYC).", "ωB97X-D3(BJ) relaxations of an anion, with its vibrations, and its single points in four functionals and with spin–orbit coupling, in PySCF (7 atoms): 265 s on 4 vCPUs (AMD EPYC)."]}